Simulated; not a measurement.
{"formula": "Zr3Ni5", "space_group": "P4/mmm", "property": "Bader charges", "method": {"name": "r²SCAN, with Bader's analysis of the density", "program": "our DFT code", "known_error": "In our tests on over 100 crystals, our DFT code's and VASP's mean charges of an element differed by 0.01 e in the median, and by about 0.3 e at most, in perchlorates, where our DFT code's match a calculation with all the electrons."}, "notes": ["Sites are numbered by element in the order of the structure's list, and are given only where an element's atoms differ by 0.05 e or more.", "A Bader charge is not an oxidation state: in a salt it's usually smaller, and in an alloy it also counts how the atoms share the space.", "Our own script averages the atoms' charges, and gives any maximum of the density on a bond between two like atoms of a non-metal or metalloid to those atoms.", "Electrons between the atoms, as in an electride, count as an atom's unless the density has a maximum there."], "caution": "The crystal's structure or ground state is in some doubt; see the notes after the results.", "values": {"mean_charges_e": {"Zr": 1.46, "Ni": -0.88}, "charges_of_unlike_sites_e": {"Zr1": 1.5, "Zr2": 1.44, "Ni1": -1.2, "Ni2": -0.83, "Ni3": -0.77}, "mean_basin_volumes_Å3": {"Zr": 13.5, "Ni": 15.6}}, "structure": {"cell": {"a": 3.274, "c": 11.021}, "sites": [["Zr", "1a", 0, 0, 0], ["Zr", "2h", 0.5, 0.5, 0.3575], ["Ni", "1b", 0, 0, 0.5], ["Ni", "2g", 0, 0, 0.2449], ["Ni", "2h", 0.5, 0.5, 0.1231]], "relaxed_in": "r²SCAN", "starting_structure": "a calculated one from the Open Quantum Materials Database"}, "ground_state": {"method": "r²SCAN", "program": "our DFT code", "energy_above_hull_meV_per_atom": 102, "magnetic_order": "antiferromagnetic", "kind_of_order_is_decided_in_this_method": false}, "notes_on_the_results": {"notes": ["The remaining notes are on the crystal's structure and ground state.", "Another structure of this formula, one from Alexandria in space group Cmcm, lies 68 meV per atom below the crystal.", "The magnetic order is undecided, since the lowest states are too close to rank with confidence. Only some starts reach its moments, and DFT often gives such a metal moments that the real one lacks, so this one's may not be real."]}, "run_times": {"this_property": ["Our DFT code, r²SCAN single point with Bader charges (16 atoms, 512 k-points, spin-polarised): 33 s on 16 vCPUs (AMD EPYC)."]}}